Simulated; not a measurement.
{"formula": "Na2W4O13", "space_group": "P-1", "property": "Bader charges", "method": {"name": "r²SCAN, with Bader's analysis of the density", "program": "our DFT code", "known_error": "In our tests on over 100 crystals, our DFT code's and VASP's mean charges of an element differed by 0.01 e in the median, and by about 0.3 e at most, in perchlorates, where our DFT code's match a calculation with all the electrons."}, "notes": ["Sites are numbered by element in the order of the structure's list, and are given only where an element's atoms differ by 0.05 e or more.", "A Bader charge is not an oxidation state: in a salt it's usually smaller, and in an alloy it also counts how the atoms share the space.", "Our own script averages the atoms' charges, and gives any maximum of the density on a bond between two like atoms of a non-metal or metalloid to those atoms.", "The values leave out spin–orbit coupling.", "The remaining notes are on the crystal's structure and ground state.", "The gap in r²SCAN is typically 20 to 30% too narrow, by our tests."], "values": {"mean_charges_e": {"Na": 0.91, "W": 3.12, "O": -1.1}, "charges_of_unlike_sites_e": {"O1": -1.14, "O2": -1.21, "O3": -1.15, "O4": -1.03, "O5": -1.02, "O6": -1.1, "O7": -1.08}, "mean_basin_volumes_Å3": {"Na": 9.2, "W": 9.2, "O": 15.7}}, "structure": {"cell": {"a": 3.865, "b": 8.297, "c": 8.421, "alpha": 95.21, "beta": 103.02, "gamma": 90.48}, "sites": [["Na", "2i", 0.291, 0.8121, 0.5763], ["W", "2i", 0.0313, 0.8664, 0.174], ["W", "2i", 0.1529, 0.4744, 0.196], ["O", "1a", 0, 0, 0], ["O", "2i", 0.0018, 0.6549, 0.0037], ["O", "2i", 0.1527, 0.6869, 0.3077], ["O", "2i", 0.1597, 0.0071, 0.3452], ["O", "2i", 0.1812, 0.3439, 0.3481], ["O", "2i", 0.392, 0.5128, 0.8135], ["O", "2i", 0.4361, 0.1443, 0.8427]], "relaxed_in": "r²SCAN", "starting_structure": "a calculated one from the Open Quantum Materials Database"}, "ground_state": {"method": "r²SCAN", "program": "our DFT code", "energy_above_hull_meV_per_atom": 0, "magnetic_order": "none"}, "run_times": {"this_property": ["Our DFT code, r²SCAN single point with Bader charges (19 atoms, 160 k-points): 20 s on 16 vCPUs (Intel Xeon)."]}}